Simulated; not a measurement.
{"formula": "Y4Ir4Ga", "space_group": "C2/m", "property": "optical response and colour of a metal", "method": {"name": "r²SCAN", "program": "dft", "known_error": "In our tests on 21 metals, its reflectance near 633 nm missed the measured one by 4 percentage points in the median, but by 19 to 28 in copper, TiN and AuAl₂, and in an earlier test by 38 in VN."}, "notes": ["The spectrum is that of independent particles, without local fields or spin–orbit coupling. The free electrons' damping isn't calculated, but taken as 0.1 eV. The transitions between bands are smeared by 0.1 eV, and their lifetimes, which would smooth peaks and dips, are left out.", "A reflectance is a flat surface's at normal incidence, and the colour is that of its mirror reflection in daylight. They and ε are means over polarisations. The film is free-standing and has that mean ε, and the sunlight is AM1.5G. The sphere is far smaller than the wavelength, and a value for a range is a mean over photon energy.", "The lowest plasmon is taken as the first energy at which ε₁ rises through zero with an ε₂ under 2, or under 5 if that zero is sharp. The strongest peak of energy loss can lie far higher. Over 8 eV ε₁ often grazes zero, so the plasmon can be many eV wide, and another zero could have counted. Its energy hasn't been tested against measurement."], "values": {"unscreened_plasma_energy_of_free_electrons_eV": 2.81, "least_unscreened_plasma_energy_over_polarisations_eV": 2.02, "polarisation_of_plasmon_and_onset": "in the direction in which the crystal conducts best", "lowest_plasmon_eV": 12.75, "interband_onset_eV": null, "reflectance_percent": {"450 nm": 50, "550 nm": 51, "633 nm": 54, "650 nm": 55}, "permittivity_at_633_nm": {"ε1": -0.58, "ε2": 19}, "interband_ε2": {"0.5 eV": 60, "0.75 eV": 40, "1 eV": 33, "1.25 eV": 29, "1.5 eV": 27, "2 eV": 18, "3 eV": 14, "5 eV": 7.9}, "plasmonic_quality_−ε1/ε2_at_633_nm": 0.03, "colour_CIELAB": {"L*": 77, "a*": 1, "b*": 2, "C*": 2}, "sunlight_absorbed_by_an_opaque_piece_percent": 44, "daylight_through_a_10_nm_film_percent": 26, "width_of_hyperbolic_range_eV": 0.0, "absorption_of_a_small_sphere_in_water_um2_per_um3": {"400 to 700 nm": 15, "700 to 1350 nm": 4.8}, "mean_interband_ε2_from_800_to_2500_nm": 36}, "structure": {"cell": {"a": 10.426, "b": 4.095, "c": 9.463, "beta": 111.13}, "sites": [["Y", "4i", 0.1089, 0, 0.3863], ["Y", "4i", 0.2461, 0, 0.8355], ["Ir", "4i", 0.39, 0, 0.3787], ["Ir", "4i", 0.458, 0, 0.1359], ["Ga", "2a", 0, 0, 0]], "relaxed_in": "r²SCAN", "starting_structure": "a guess, made by putting other elements into another crystal's structure, and relaxing or resizing it with learned potentials"}, "ground_state": {"method": "r²SCAN", "program": "dft", "energy_above_hull_meV_per_atom": 10, "magnetic_order": "none"}, "notes_on_the_results": {"notes": ["The free electrons' plasma energy is 2.81 eV (3.6 along b, 2.6 perpendicular to the bc plane and 2.0 along c). The plasmon is given for light polarised in the direction in which the crystal conducts best. That polarisation's ε₁ first rises through zero at 2.95 eV, but with an ε₂ of 12 that is too damped to count as a plasmon. The lowest zero that is sharp, or has little loss, is the plasmon at 12.75 eV.", "For light polarised in the direction in which the crystal conducts best, the ε₂ of the transitions between bands is already over 1 at 0.3 eV, the lowest energy that is looked at, so no onset is given. A clear window, in which it stays under 1 just above the plasmon, is looked for only where the plasmon lies under 5 eV.", "At 633 nm, by axis, ε is −3.3 + 17i along b, −2.7 + 22i along c and 4.3 + 19i perpendicular to the bc plane. Depending on the polarisation, the reflectance runs from 49 to 57%, a contrast of 8 points.", "The absorption of a small sphere of it in water has no strong, clear peak between 0.5 and 5 eV, but rises to 58 μm² per μm³ by 5 eV. The sphere's plasmon needs ε₁ near −3.5 and a small ε₂.", "From 0.3 eV, the lowest energy that is looked at, to 3.10 eV, ε₁ is negative for one polarisation and positive for another, and that is the widest of several such stretches. But to count as hyperbolic it has to be larger in size than ε₂ in both, and no such range is 0.05 eV wide. Within that stretch it comes nearest at 0.48 eV, where ε is −59 + 91i along b and 23 + 69i at 11° from c."]}, "run_times": {"this_property": ["r²SCAN single point with independent-particle optics (9 atoms, 384 k-points, 192-point k-mesh for the optics, 158 bands, k·p interpolation between the k-points): 52 s on 16 vCPUs (AMD EPYC)."]}}